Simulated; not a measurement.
{"formula": "NiAu2AlO6", "space_group": "C2/c", "property": "altermagnetism and spin splitting", "method": {"name": "r²SCAN+U (U = 2.4 eV on Ni)", "program": "dft", "known_error": "Its classing of a given order agreed with a second analysis for all 137 antiferromagnets in our tests, so it is as sure as the calculated order and structure."}, "notes": ["The values leave out spin–orbit coupling.", "The remaining notes are on the crystal's structure and ground state.", "In our tests on oxides, the gap in r²SCAN with a U missed measured ones by 0.5 eV on average, and was about as often too wide as too narrow.", "r²SCAN+U can choose the wrong magnetic order, or give one to a crystal that really has none."], "values": {"is_altermagnet": false, "largest_spin_moment_within_a_sphere_μB": 0.99}, "structure": {"cell": {"a": 11.033, "b": 7.259, "c": 5.607, "beta": 101.28}, "sites": [["Ni", "4e", 0, 0.1122, 0.25], ["Au", "8f", 0.24, 0.362, 0.2387], ["Al", "4e", 0, 0.714, 0.25], ["O", "8f", 0.0697, 0.2929, 0.087], ["O", "8f", 0.0854, 0.0803, 0.6295], ["O", "8f", 0.1649, 0.3844, 0.7149]], "relaxed_in": "r²SCAN+U (U = 2.4 eV on Ni)", "starting_structure": "a calculated one from the Alexandria database"}, "ground_state": {"method": "r²SCAN+U", "program": "dft", "energy_above_hull_meV_per_atom": 133, "magnetic_order": "antiferromagnetic"}, "notes_on_the_results": {"notes": ["In the calculated order, spins are opposed in all of the Ni–Ni pairs at 3.24 Å. The real crystal's pattern can be another.", "It isn't an altermagnet, since a translation takes one spin's atoms to the other's, which makes the two spins' bands the same at every k-point. None of the orders that were searched is one."]}}